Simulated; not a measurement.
{"material": "amorphous Ta₆₃Ga₃₇ oxide", "nominal_atomic_percent": {"Ga": 11.82, "O": 68.05, "Ta": 20.13}, "how_its_cells_were_made": "The learned potential PET-MAD-S 1.6 cooled 6 melts of about 100 atoms (starting temperature 3900 to 4400 K) at 85 to 97 K/ps, with its pressure corrected to DFT's, to 45% of their starting temperature, and then to 300 K in a few ps. VASP, in r²SCAN+rVV10 without spin, then relaxed each glass's atoms and volume at 0 K. Springs kept the hot anions from pairing. So fast a quench leaves more disorder than a real glass has, and the composition may really crystallise or unmix.", "cell": "Number 4 of 6. One cell's values scatter about the glass's.", "atoms_in_the_cell": {"Ga": 12, "O": 68, "Ta": 20}, "structure": {"method": "A learned potential's quench, last relaxed in r²SCAN+rVV10 by our DFT code.", "cubic_cell_side_angstrom": 11.261, "positions_angstrom": {"Ga": [[10.79, 3.07, 4.48], [6.34, 0.63, 6.78], [8.36, 2.13, 9.0], [3.48, 7.02, 3.68], [2.59, 3.01, 6.43], [2.13, 2.65, 3.38], [4.47, 4.3, 1.81], [2.93, 1.48, 9.38], [8.37, 10.11, 8.29], [5.12, 7.23, 0.82], [8.27, 3.83, 6.26], [10.43, 9.47, 3.25]], "O": [[6.35, 5.95, 0.41], [5.2, 2.02, 7.0], [4.44, 6.05, 2.44], [7.91, 1.92, 2.71], [4.25, 10.34, 1.38], [6.38, 3.99, 9.78], [3.81, 4.18, 7.05], [7.53, 0.84, 5.4], [3.39, 7.24, 0.24], [9.76, 3.91, 3.22], [10.66, 8.63, 10.06], [5.16, 1.54, 0.57], [11.11, 9.02, 1.62], [1.03, 4.23, 10.45], [1.82, 2.18, 8.01], [10.12, 10.02, 7.77], [5.5, 0.32, 3.55], [9.31, 10.89, 3.4], [4.22, 2.74, 9.35], [10.9, 7.63, 6.55], [0.86, 3.65, 5.89], [1.36, 4.28, 3.02], [10.09, 1.58, 8.59], [2.75, 10.64, 5.87], [3.51, 11.12, 8.78], [7.74, 1.59, 10.64], [3.97, 6.32, 5.27], [4.1, 8.06, 7.51], [5.88, 8.59, 10.93], [1.66, 7.06, 3.47], [8.82, 5.56, 6.8], [7.58, 0.49, 8.12], [8.6, 8.29, 1.02], [0.5, 1.75, 3.68], [8.02, 3.74, 0.88], [7.4, 3.14, 7.69], [3.48, 2.7, 2.19], [1.83, 6.05, 6.75], [6.99, 9.6, 3.91], [7.71, 5.97, 2.81], [2.44, 1.08, 11.12], [3.91, 8.82, 3.91], [7.1, 11.1, 1.45], [11.0, 4.19, 8.01], [9.34, 8.1, 3.89], [8.2, 10.01, 10.11], [11.0, 6.51, 8.63], [0.41, 0.85, 6.13], [6.09, 8.25, 2.19], [9.44, 6.04, 10.96], [2.84, 2.01, 4.97], [7.34, 3.93, 4.72], [1.68, 9.18, 8.0], [9.74, 2.77, 5.99], [7.72, 8.53, 7.56], [6.04, 3.47, 2.2], [9.16, 3.87, 9.76], [3.61, 4.52, 0.24], [5.72, 5.65, 7.47], [7.01, 7.1, 5.31], [10.71, 5.59, 4.92], [3.15, 5.91, 8.99], [5.3, 10.39, 6.77], [2.48, 0.4, 2.91], [7.63, 6.33, 9.14], [0.57, 9.95, 4.28], [0.73, 6.6, 11.06], [10.53, 6.38, 1.95]], "Ta": [[11.2, 2.24, 7.33], [7.62, 5.08, 10.66], [11.22, 8.61, 8.18], [6.95, 1.94, 0.97], [0.34, 5.81, 3.29], [7.4, 6.73, 7.33], [2.52, 5.78, 10.71], [5.12, 9.83, 2.99], [3.52, 0.88, 1.32], [7.33, 9.47, 0.33], [0.02, 5.75, 6.75], [10.73, 5.01, 9.86], [3.6, 9.93, 7.39], [7.88, 4.11, 2.94], [7.58, 7.68, 3.68], [10.48, 7.73, 0.45], [1.53, 0.19, 4.67], [7.6, 0.25, 3.68], [3.77, 6.25, 7.09], [5.37, 3.51, 8.13]]}}, "density": {"method": "The volume that VASP's r²SCAN+rVV10 gave after the learned potential's quench.", "known_error": "It was 4% from the measured density (root mean square) in 45 oxide glasses and dense films.", "g_per_cm3": 6.45}, "thermal_conductivity": {"method": "Calculated by the harmonic theory of Allen and Feldman, in r²SCAN+rVV10 without spin, by our plane-wave PAW DFT code. That relaxed the cell's atoms again at its volume, to 0.003 eV/Å, and found its force constants by perturbation theory, at 500 eV and Γ. They were interpolated to 4×4×4 wavevectors, with the long-ranged forces of the Born charges. A mode's diffusivity sums its couplings to the others by the heat flux, and we gave that sum's delta function a Gaussian's standard deviation of 1.1 meV, which is four spacings of the lower half of the modes. The modes have Bose–Einstein statistics, and the structure is frozen at every temperature. Anharmonicity, the long free paths of sound waves, any electrons' heat and a film's interfaces are left out.", "known_error": "It usually reads low, and it failed its check on films. For about 55 bulk oxide glasses at room temperature, it gave a median 0.8 of the measured value, and 0.65 to 1.1 for eight in ten. About a quarter of those were measured as diffusivities, which we multiplied by our own heat capacities. For 19 oxide and nitride films the median was 0.8 too, but that range was 0.5 to 1.6, and it predicted the changes between one laboratory's films no better than assuming none. In–Zn and In–Ga–Zn oxides read 0.45 to 0.75, and no oxide of Hf or Zr could be checked. Other temperatures are nearly unchecked, and the cold values can be much lower still, as Si₃N₄'s was at 100 K.", "at_300_k_w_per_m_k": 0.6, "along_x_y_and_z_at_300_k_w_per_m_k": [0.577, 0.593, 0.631], "by_temperature_w_per_m_k": {"100 K": 0.334, "150 K": 0.436, "200 K": 0.507, "250 K": 0.56, "300 K": 0.6, "400 K": 0.655, "500 K": 0.688, "600 K": 0.708}}, "dielectric_response": {"method": "Perturbation theory in r²SCAN+rVV10 by our DFT code, on a shifted 2×2×2 mesh, with the ions' part from the harmonic modes at Γ. One soft mode can dominate that part in a cell.", "known_error": "These weren't themselves checked against measurements. In 356 oxide cells both constants were a median 2% above those of a method in VASP, whose static constant erred by about 25% against measured oxides. That one was 1.6 to 1.8 times too high for five of nine films with much La or Zr, and only 0.4 to 0.6 of the four highest measured constants, those of Nb₂O₅, SrTa₂O₆, LaLuO₃ and a bismuth borate.", "electronic_dielectric_constant": 3.68, "static_dielectric_constant": 12.0, "mean_born_charges_e": {"Ga": 3.27, "O": -2.2, "Ta": 5.53}}, "run_times": ["r²SCAN+rVV10 relaxation, perturbation theory with a field and Allen–Feldman sums in our DFT code (100 atoms): 586 s on 16 vCPUs (AMD EPYC)."]}